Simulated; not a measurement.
{"molecule": "YH", "what": "How yttrium monohydride ionises, takes up an electron and breaks into ions, in the gas", "formula": "HY", "about": "Each species is calculated as one molecule in vacuum, in its lowest form found. Molecules are chosen to fill series, and some have never been made.", "series": ["The ions of MH, in the gas", "The ions of YX, in the gas", "The ions of YHₙ, in the gas", "Ions by the loss of H from MH, in the gas", "Ions by the loss of X from YX, in the gas", "Ions by the loss of H from YHₙ, in the gas"], "method": {"program": "PySCF 2.15.1, with density fitting. Our own code converges most of its orbitals, by direct minimisation, moves the atoms, and does some of its sums in a faster order.", "structures": "Relaxed in ωB97X-D3(BJ) and def2-TZVP (def2-SVP on C and H past 12 atoms), with core potentials beyond Kr, and with diffuse s and p functions for an anion. Differences of its forces gave the harmonic vibrations. Hirshfeld's charges and spins rest on spherical, spin-restricted Hartree–Fock atoms in their ground configurations, with fractional fillings.", "search": "A neutral's shapes, conformers and spins were searched with the learned potential OrbMol-v2, and then with DFT. Each ion was relaxed in its likely spins, first in def2-SVP, from the neutral's structure, from forms that the potential proposed and, with up to 8 atoms, from stretched and bent ones. It's the lowest form that any start reached, even if its bonds changed. Other isomers weren't searched for, and may lie lower.", "energies": "Differences of single points on those structures, with all electrons and scalar relativity (X2C), in x2c-TZVPPall with diffuse s, p and d functions (on H, x2c-TZVPall with a diffuse s). Each electronic state is the lowest found in ωB97X-D3(BJ), and the other methods start from it. Open shells are unrestricted, and so is a singlet where that was found to lower it. The main method is ωB97M-V, whose VV10 term is added after convergence, and B2GP-PLYP is a double hybrid. Each species has the spin that is lowest in ωB97M-V, unless all three other functionals put another lower. PBE0, and r²SCAN more so, tend to spread a hole or an extra electron too widely, which makes such ions too stable. An anion counts only if it holds its electron, in ωB97M-V and at its own structure, since the energy of one that doesn't depends on the basis.", "CCSD(T)": "On BHandHLYP's determinant of the same state, in x2c-QZVPPall with diffuse s to f functions (on H, x2c-TZVPPall with diffuse s and p). The empty orbitals are cut to the natural ones with fillings over about 10⁻⁴, and MP2 adds the rest. The valence is correlated, with the outer core of groups 1 to 12 and the filled d shell of groups 13 and 14. It isn't extrapolated to a complete basis.", "shared_terms": "Every method's value includes the same spin–orbit shift, from two-component X2C with Boettger's screening, in a split-valence basis, with 30% exact and 70% non-collinear Slater exchange, whose spin part is scaled where a transition metal's spin would otherwise change. In tests that scaling itself lowered a state by up to 0.14 eV (2% of an ionisation energy), and which states had it isn't recorded. The shift can also miss much of a degenerate level's lowering, which matters most in small radicals of heavy metals. Adiabatic values and thresholds are for 0 K, with the same unscaled zero-point energies. Vertical ones have none. An affinity is positive where the anion lies below the neutral."}, "checks_against_measurements": ["On 24 measured vertical ionisation energies of transition metals' compounds (d⁰ and d¹⁰ halides and oxides, metallocenes and two carbonyls), ωB97M-V is off by a mean of 0.22 eV (2.3%), which passes the limit of 5% that was set beforehand, as do its trends. It had no case like this one, so this counts as unchecked.", "On 23 measured adiabatic ionisation energies of transition metals' compounds (small oxides, carbonyls, Cp compounds and three monofluorides), ωB97M-V is off by a mean of 0.22 eV (2.9%), which passes the limit of 5% that was set beforehand, as do its trends. It had no case like this one, so this counts as unchecked.", "On 36 measured adiabatic electron affinities of transition metals' compounds (mostly oxides and carbonyls, with only two halides), ωB97M-V is off by a mean of 0.20 eV (9.8%), which passes the limit of 12% that was set beforehand, as do its trends. It had no case like this one, so this counts as unchecked.", "On 14 measured vertical detachment energies (two thirds of them of metal halides' closed-shell anions), ωB97M-V is off by a mean of 0.13 eV (2.7%), but that is too few to judge. It gave no value for 1 more. Its mean signed error is -2.0%, and its largest is 0.22 eV. Its differences between related molecules are 17% off, and 5 of the 5 that are clearly not zero have the right sign. The other methods' mean errors are PBE0-D3(BJ) 11.1% on 14, r²SCAN-D4 15.0% on 14, B2GP-PLYP-D3(BJ) 5.4% on 14, CCSD(T) 1.2% on 14.", "On 16 measured thresholds of dissociative ionisation (of halomethanes, three hydrides and three carbonyls), ωB97M-V is off by a mean of 0.25 eV (2.1%), which passes the limit of 3% that was set beforehand, as do its trends. It had no case like this one, so this counts as unchecked.", "Vertical affinities and the other thresholds have no check of their own."], "check_of_the_search": "120 of these molecules, of up to 25 atoms, were drawn at random and calculated again from other starts, with twice the search. Of 63 main-group ones, 59 kept their ionisation energies and adiabatic affinity within 0.05 eV (about 0.5% of an ionisation energy), and in 1 a value changed by over 0.2 eV or only one search found the ion. Of 57 with a transition metal, 54 kept their ionisation energies and adiabatic affinity within 0.05 eV (about 0.5% of an ionisation energy), and in none a value changed by over 0.2 eV or only one search found the ion.", "check_in_a_second_code": "Psi4 1.11 repeated ωB97M-V's single points for 56 small molecules drawn at random, from its own first guess and with no search for the electronic state. Of 99 adiabatic ionisation energies and affinities, 88 agree within 0.02 eV (about 0.2% of an ionisation energy, or 1% of an affinity), and 9 differ by over 0.1 eV. In 8 of those Psi4's total energies are the higher, as they would be if it stopped in a higher state. The median difference is 0.3 meV. ", "doubts": ["One determinant may give only part of the spin–orbit lowering of the free Y, so thresholds that produce it may be too high.", "Some of these results are doubtful; see the notes after them."], "ionisation": {"vertical_ionisation_energy": {"eV": {"ωB97M-V": 6.36, "PBE0-D3(BJ)": 6.19, "r²SCAN-D4": 6.03, "B2GP-PLYP-D3(BJ)": 6.28, "CCSD(T)": 6.41}, "agreement": "They agree on its sign, and span 0.38 eV (6% of ωB97M-V's).", "of_which_eV": {"spin–orbit": 0.0}}, "adiabatic_ionisation_energy": {"eV": {"ωB97M-V": 6.35, "PBE0-D3(BJ)": 6.18, "r²SCAN-D4": 6.03, "B2GP-PLYP-D3(BJ)": 6.27, "CCSD(T)": 6.41}, "agreement": "They agree on its sign, and span 0.38 eV (6% of ωB97M-V's).", "of_which_eV": {"zero-point": 0.01, "spin–orbit": 0.0}}, "the_ion's_relaxation_from_the_neutral's_structure_in_ωB97M-V_eV": -0.02, "the_orbital_that_is_emptied_in_ωB97M-V": {"percent_on": {"Y 5s": 76, "Y 4d": 13, "beyond the free atoms' filled and partly filled shells": 8}, "rms_radius_Å": 2.1, "without_that_electron_it_is_a": "doublet"}}, "attachment": {"vertical_electron_affinity": {"eV": {"ωB97M-V": 0.05, "PBE0-D3(BJ)": 0.42, "r²SCAN-D4": 0.68, "B2GP-PLYP-D3(BJ)": 0.11, "CCSD(T)": 0.28}, "agreement": "They leave its sign open, as one is within 0.05 eV of zero, and span 0.63 eV.", "of_which_eV": {"spin–orbit": 0.04}}, "adiabatic_electron_affinity": {"eV": {"ωB97M-V": 0.2, "PBE0-D3(BJ)": 0.49, "r²SCAN-D4": 0.8, "B2GP-PLYP-D3(BJ)": 0.17, "CCSD(T)": 0.29}, "agreement": "They agree on its sign, and span 0.63 eV (315% of ωB97M-V's).", "of_which_eV": {"zero-point": 0.03, "spin–orbit": 0.04}}, "anion's_vertical_detachment_energy": {"eV": {"ωB97M-V": 0.24, "PBE0-D3(BJ)": 0.54, "r²SCAN-D4": 0.84, "B2GP-PLYP-D3(BJ)": 0.21, "CCSD(T)": 0.31}, "agreement": "They agree on its sign, and span 0.63 eV (262% of ωB97M-V's).", "of_which_eV": {"spin–orbit": 0.04}}, "the_ion's_relaxation_from_the_neutral's_structure_in_ωB97M-V_eV": -0.11, "the_extra_electron's_orbital_in_the_relaxed_anion_in_ωB97M-V": {"percent_on": {"Y 4d": 81, "beyond the free atoms' filled and partly filled shells": 19}, "rms_radius_Å": 1.8, "without_that_electron_it_is_a": "singlet"}}, "breaking": {"a_threshold_is": "The least energy that an electron has to bring, for two parts at rest in their lowest forms. An ion can appear later than that, since no barrier or rate of breaking is calculated, and attachment happens only at the molecule's resonances, which aren't calculated either. A negative threshold means that the step gives out energy. To break a bond into neutrals or an ion pair, an electron usually has to excite the molecule first, which can take several eV more than the energy given. Only the breaks that are listed were calculated, and another, such as one within a ligand or the loss of H2 or HX, may need less.", "breaks": [{"parts": [{"species": "Y", "name": "yttrium atom", "spins": {"Y": "doublet", "Y⁺": "singlet"}, "in_ωB97M-V_eV": {"adiabatic ionisation energy": 6.17}, "notes": ["The lowest form found of Y⁻ doesn't hold its electron in ωB97M-V."]}, {"species": "H", "name": "hydrogen atom", "spins": {"H": "doublet", "H⁺": "singlet", "H⁻": "singlet"}, "in_ωB97M-V_eV": {"adiabatic ionisation energy": 13.45, "adiabatic electron affinity": 0.76}}], "thresholds": [{"bond dissociation energy at 0 K": "YH → Y + H", "eV": {"ωB97M-V": 2.8, "PBE0-D3(BJ)": 2.63, "r²SCAN-D4": 2.5, "B2GP-PLYP-D3(BJ)": 2.74, "CCSD(T)": 2.85}, "agreement": "They agree on its sign, and span 0.35 eV (13% of ωB97M-V's).", "of_which_eV": {"zero-point": -0.09, "spin–orbit": -0.04}}, {"dissociative ionisation": "e⁻ + YH → Y⁺ + H + 2 e⁻", "eV": {"ωB97M-V": 8.97, "PBE0-D3(BJ)": 8.88, "r²SCAN-D4": 8.66, "B2GP-PLYP-D3(BJ)": 8.86, "CCSD(T)": 8.96}, "agreement": "They agree on its sign, and span 0.31 eV (3% of ωB97M-V's).", "of_which_eV": {"zero-point": -0.09, "spin–orbit": -0.01}, "dissociation_energy_of_YH⁺_into_these_in_ωB97M-V_eV": 2.62}, {"dissociative ionisation": "e⁻ + YH → Y + H⁺ + 2 e⁻", "eV": {"ωB97M-V": 16.25, "PBE0-D3(BJ)": 16.27, "r²SCAN-D4": 16.11, "B2GP-PLYP-D3(BJ)": 16.32, "CCSD(T)": 16.45}, "agreement": "They agree on its sign, and span 0.34 eV (2% of ωB97M-V's).", "of_which_eV": {"zero-point": -0.09, "spin–orbit": -0.04}, "dissociation_energy_of_YH⁺_into_these_in_ωB97M-V_eV": 9.9}, {"dissociative attachment": "e⁻ + YH → Y + H⁻", "eV": {"ωB97M-V": 2.03, "PBE0-D3(BJ)": 2.05, "r²SCAN-D4": 1.82, "B2GP-PLYP-D3(BJ)": 2.23, "CCSD(T)": 2.13}, "agreement": "They agree on its sign, and span 0.41 eV (20% of ωB97M-V's).", "of_which_eV": {"zero-point": -0.09, "spin–orbit": -0.04}, "dissociation_energy_of_YH⁻_into_these_in_ωB97M-V_eV": 2.23}, {"ion pair": "e⁻ + YH → Y⁺ + H⁻ + e⁻", "eV": {"ωB97M-V": 8.2, "PBE0-D3(BJ)": 8.3, "r²SCAN-D4": 7.99, "B2GP-PLYP-D3(BJ)": 8.36, "CCSD(T)": 8.24}, "agreement": "They agree on its sign, and span 0.37 eV (5% of ωB97M-V's).", "of_which_eV": {"zero-point": -0.09, "spin–orbit": -0.01}}]}], "notes": ["In ωB97M-V the lowest dissociative ionisation here is e⁻ + YH → Y⁺ + H + 2 e⁻, at 8.97 eV. It's the lowest in the other methods too."]}, "structures": [{"species": "YH", "spin": "singlet", "spins_relaxed": ["singlet", "triplet"], "starts_relaxed": {"by the learned potential": 18, "by DFT": 6}, "in_ωB97X-D3(BJ)": {"parts": [{"part": "Y", "count": 1, "Hirshfeld_charge_e": 0.26}, {"part": "H", "count": 1, "distances_Å": {"Y–H": 1.926}, "Hirshfeld_charge_e": -0.26}], "zero_point_energy_eV": 0.094, "harmonic_wavenumbers_cm⁻¹": "1524", "atoms_Å": "Y 0.000 0.000 0.000; H -1.231 -1.467 -0.206"}}, {"species": "YH⁺", "spin": "doublet", "⟨S²⟩_in_ωB97M-V": 0.75, "starts_relaxed": {"by DFT": 4}, "in_ωB97X-D3(BJ)": {"parts": [{"part": "Y", "count": 1, "Hirshfeld_charge_e": 1.18, "Hirshfeld_spin": 1.0}, {"part": "H", "count": 1, "distances_Å": {"Y–H": 1.866}, "Hirshfeld_charge_e": -0.18, "Hirshfeld_spin": 0.0}], "zero_point_energy_eV": 0.105, "harmonic_wavenumbers_cm⁻¹": "1701", "atoms_Å": "Y 0.000 0.000 0.000; H -1.194 -1.425 -0.159"}}, {"species": "YH⁻", "spin": "doublet", "⟨S²⟩_in_ωB97M-V": 0.76, "spins_relaxed": ["doublet", "quartet"], "starts_relaxed": {"by DFT": 8}, "in_ωB97X-D3(BJ)": {"parts": [{"part": "Y", "count": 1, "Hirshfeld_charge_e": -0.68, "Hirshfeld_spin": 0.99}, {"part": "H", "count": 1, "distances_Å": {"Y–H": 2.053}, "Hirshfeld_charge_e": -0.32, "Hirshfeld_spin": 0.0}], "zero_point_energy_eV": 0.063, "harmonic_wavenumbers_cm⁻¹": "1016", "atoms_Å": "Y 0.000 0.000 0.000; H -1.347 -1.532 -0.232"}}], "notes_on_the_results": {"doubts": ["In the reference determinant of B2GP-PLYP-D3(BJ), YH⁻ is a mixture of spins (⟨S²⟩ is 0.93, against 0.75 for a pure doublet), which makes B2GP-PLYP-D3(BJ) less sure.", "The methods disagree on the spin of Y⁺: the triplet is lower in PBE0-D3(BJ) and r²SCAN-D4, by up to 0.10 eV. The relaxed Y⁺ is taken as the singlet in every method.", "In ωB97M-V, Y⁺ is a mixture of spins (⟨S²⟩ is 0.51, against 0.00 for a pure singlet), and no energy is corrected for that.", "In the reference determinant of CCSD(T), YH⁻ at the neutral's structure is a mixture of spins (⟨S²⟩ is 0.94, against 0.75 for a pure doublet), which makes CCSD(T) and B2GP-PLYP-D3(BJ) less sure."]}, "run_times": ["search over shapes, conformers and spins, with the learned potential OrbMol-v2 (2 atoms): 10 s on 4 vCPUs (AMD EPYC).", "ωB97X-D3(BJ) relaxations of a neutral species, with its vibrations, and its single points in four functionals and with spin–orbit coupling, and its ions at that structure, its Hartree–Fock orbitals and its dipole in small fields, in PySCF, 3 runs (1 to 2 atoms): 6 to 118 s each on 4 vCPUs (AMD EPYC).", "CCSD(T) in a quadruple-zeta basis, in PySCF, 8 runs (1 to 2 atoms): 4 to 55 s each on 4 vCPUs (AMD EPYC, Intel Xeon).", "ωB97X-D3(BJ) relaxations of a cation, with its vibrations, and its single points in four functionals and with spin–orbit coupling, in PySCF, 3 runs (1 to 2 atoms): 4 to 52 s each on 4 vCPUs (AMD EPYC).", "ωB97X-D3(BJ) relaxations of an anion, with its vibrations, and its single points in four functionals and with spin–orbit coupling, in PySCF, 2 runs (1 to 2 atoms): 4 to 131 s each on 4 vCPUs (AMD EPYC).", "ωB97X-D3(BJ) relaxations of an anion, in PySCF (1 atoms): 60 s on 4 vCPUs (AMD EPYC)."]}